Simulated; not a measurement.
{"formula": "RbHI3", "space_group": "C2/m", "property": "electric field gradients and quadrupole couplings", "method": {"name": "r²SCAN+rVV10", "program": "dft", "known_error": "In our tests on 74 crystals, 83 quadrupole couplings of various elements lay typically 10% from the measured ones, and within 25% four times in five, though small ones can be far off."}, "notes": ["The gradients are for atoms at rest. Vzz is the tensor's principal value of largest size. A coupling is the size of eQVzz/h, for the isotope's tabulated quadrupole moment Q (Stone, IAEA, INDC(NDS)-0833, 2021). A site's number counts its element's sites in the structure's order.", "Spin–orbit coupling is left out, which can move the gradients at and beside I. In our tests it moved some heavy elements' by next to nothing, and Bi's in Bi₂Se₃ by over half.", "Our tests had no ²H.", "The remaining notes are on the crystal's structure and ground state.", "The gap of a halide in r²SCAN+rVV10 is typically 25 to 35% too narrow, by our tests.", "With spin–orbit coupling a gap in r²SCAN+rVV10 is usually too narrow, so it needn't be nearer the real one than the gap without."], "caution": "The crystal's structure or ground state is in some doubt; see the notes after the results.", "values": {"sites": {"Rb": {"Vzz_1e21_V_per_m2": 1.9, "asymmetry": 0.08, "isotope": "87Rb", "quadrupole_coupling_size_MHz": 6.13, "highest_NQR_line_MHz": 3.07}, "H": {"Vzz_1e21_V_per_m2": 0.96, "asymmetry": 0.03, "isotope": "2H", "quadrupole_coupling_size_MHz": 0.066, "highest_NQR_line_MHz": 0.05}, "I1": {"Vzz_1e21_V_per_m2": 79.8, "asymmetry": 0.14, "Vzz_axis": "towards a neighbouring H", "isotope": "127I", "quadrupole_coupling_size_MHz": 1327, "highest_NQR_line_MHz": 397}, "I2": {"Vzz_1e21_V_per_m2": 38.0, "asymmetry": 0.1, "Vzz_axis": "at 19° to the line to its nearest atom, an H", "isotope": "127I", "quadrupole_coupling_size_MHz": 632, "highest_NQR_line_MHz": 189}, "I3": {"Vzz_1e21_V_per_m2": 111, "asymmetry": 0.04, "Vzz_axis": "towards a neighbouring I", "isotope": "127I", "quadrupole_coupling_size_MHz": 1850, "highest_NQR_line_MHz": 555}}}, "structure": {"cell": {"a": 12.977, "b": 6.643, "c": 11.13, "beta": 117.63}, "sites": [["Rb", "4i", 0.1335, 0, 0.327], ["H", "4i", 0.2087, 0, 0.8812], ["I", "4i", 0.1421, 0, 0.9809], ["I", "4i", 0.2571, 0, 0.7088], ["I", "4i", 0.4407, 0, 0.5799]], "relaxed_in": "r²SCAN+rVV10", "starting_structure": "a calculated one from the Alexandria database"}, "ground_state": {"method": "r²SCAN+rVV10", "program": "dft", "energy_above_hull_meV_per_atom": 82, "magnetic_order": "none"}, "notes_on_the_results": {"notes": ["By Löwdin's projections, I1's p orbital along the axis of Vzz holds 1.31 electrons, and the two across it 1.97 each on average; I2's p orbital along the axis of Vzz holds 1.63 electrons, and the two across it 1.94 each on average; I3's p orbital along the axis of Vzz holds 1.22 electrons, and the two across it 1.96 each on average. These counts move charge from anions to cations, so they compare only between sites with like neighbours, and to about 0.03 electron. In our tests such counts followed large changes of a gradient, but not always those of about 10%.", "The remaining notes are on the crystal's structure and ground state.", "The crystal's relaxation began in space group P-1 with 10 atoms in the primitive cell, and ended within 0.03 Å of the higher symmetry of space group C2/m.", "Started from a learned potential's guess instead, DFT relaxes the crystal into another form, with space group P-1 and 38.14 Å³ per atom, which is 38 meV per atom lower.", "Another structure of this formula, one from Alexandria in space group P-1, lies 38 meV per atom below the crystal."]}, "run_times": {"this_property": ["r²SCAN+rVV10 single point with electric field gradients (10 atoms, 108 k-points): 21 s on 16 vCPUs (Intel Xeon).", "r²SCAN+rVV10 single point (10 atoms, 108 k-points): 24 s on 16 vCPUs (Intel Xeon).", "Together these used 12 vCPU-minutes."]}}